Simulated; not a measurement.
{"subject": "Segregation of Ni in place of Sc to the coincidence interface of Al3Sc(111) with O-terminated α-quartz SiO2(0001)", "series": ["Guests in place of Sc at the coincidence interface of Al3Sc(111) with O-terminated α-quartz SiO2(0001), in which the guest changes", "Ni in place of Sc at the interfaces of Al3Sc (L12), in which the other material or the faces that meet changes"], "method": "Plane-wave PAW r²SCAN, at a cutoff of 540 eV, with no spin–orbit coupling, zero-point energy or entropy. The periodic cell has 148 sites and one guest for every 0.87 nm² of the interface, 10.0 Å from its images. Its size is fixed, and its second interface, whose atoms are held, is 15.5 Å away across the Al3Sc. The learned potential PET-MAD proposed forms at the interface from 31 starts. r²SCAN relaxed 6 of those forms, mostly the likeliest to be lowest. The perfect crystal, in a cell of 108 sites, was searched likewise. Throughout, the perfect crystal included, the guest replaces one Sc atom. It may prefer another sort of site, which isn't compared here. A guest beside a vacancy wasn't tried, and a large one may lie lower there. Nor was it tried on the sites of the SiO2 or inside that, where it may lie lower. Relaxations ran to 0.015 eV/Å, looser than the program's default, on 4 k-points with a Gaussian smearing of 0.25 eV. Each energy is a single point on 27 k-points, at a smearing of 0.15 eV, with a search for lower electronic states, extrapolated to no smearing. In those the program solves a few k-points and interpolates to the rest, which isn't its default, and the search's trials take a coarser mesh. The other cells' meshes are about as dense. The other methods are such single points on r²SCAN's lowest structures, scaled to their own volume of Al3Sc: PBEsol (510 eV, lengths × 0.9961) and RPBE (510 eV, lengths × 1.0128). Neighbours are an element's atoms up to 1.25 times as far as its nearest. A Bader charge is left out where the program warned that the basins are ill-defined. A segregation energy is a form's energy less that of the guest's lowest form in the perfect crystal, so a negative one means that the interface binds it. Whether the guest would dissolve or precipitate isn't tested.", "known_errors": "In our tests on 6 cases at interfaces, twice the area moved the lowest segregation energy by 0.04 eV on average (8% of the mean size, and at most 0.11 eV), and the change in the work of separation by 0.07 eV on average (8% of the mean size, and at most 0.18 eV). Harder searches on other potentials found a form over 0.05 eV lower, in the bulk or at the interface, in none of 20 random cases, and on the faces in 4 of 20. None of those tests had a compound wire or SiO2. ", "lab_check": "Too few measurements could be compared to pass or fail our segregation energies at interfaces. Against the only one, a loosely measured enthalpy at Al's interface with Al₂O₃, r²SCAN bound the guest too weakly, by 57% of the measured size.", "clean_interface": {"method": "r²SCAN", "surface_cells_of_wire_and_partner": [3, 4], "angle_between_their_shortest_lattice_vectors_deg": 30.0, "wire_strain_percent": 0, "partner_principal_strains_percent": [1.7, 1.7], "wire_thickness_A": 15.5, "partner_thickness_A": 10.6, "wire_atoms_in_a_full_layer": 12, "wire_atoms_added_at_the_interface": 8, "wires_outer_layers": [{"atoms": 8, "spacing_from_the_partners_first_layer_A": 1.27}], "pairs_across_the_interface": {"Al-O": {"shortest_A": 1.75, "within_2.24_A": {"pairs_per_nm2": 10.4, "mean_A": 1.86}}, "Al-Si": {"shortest_A": 2.98}, "Sc-O": {"shortest_A": 2.05, "within_2.83_A": {"pairs_per_nm2": 6.9, "mean_A": 2.21}}, "Sc-Si": {"shortest_A": 3.06, "within_3.37_A": {"pairs_per_nm2": 2.3, "mean_A": 3.07}}}, "parted_face": "The faces keep the interface's own arrangement or number of atoms, so they aren't both perfect.", "work_of_parting_one_layer_within_the_wire_J_m2": 2.08, "bonds_that_the_partners_bare_face_formed_A": {"O-O": [1.46, 1.61, 1.62]}, "partner": "Every layer of it has distorted, by 0.23 to 0.9 Å.", "found_by": "learned potentials' searches over translations and the number of the wire's formula units, with the lowest forms relaxed in r²SCAN. The orientation and termination were chosen, and the interface was kept sharp."}, "in_the_perfect_crystal": [{"form": "in place of Sc", "r²SCAN": {"site_without_the_guest": {"neighbours": "12 Al at a mean 2.89 Å", "Voronoi_volume_A3": 17.1}, "guest_off_that_site_A": 0.8, "guest_to_neighbours_A": {"Al": [2.4, 2.4, 2.4, 2.4, 2.85, 2.86, 2.86, 2.86], "Sc": [3.31]}, "guest_Voronoi_volume_A3": 15.4, "largest_move_of_the_host_A": 0.15, "guest_Bader_charge_e": -2.17}}], "at_the_interface": [{"form": "off its site, 1.5 Å from the plane, with one Sc site (the roomiest) left empty 3.3 Å away", "such_places_per_nm2": 1.15, "r²SCAN": {"site_without_the_guest": {"neighbours": "11 Al at a mean 2.96 Å, 2 O at a mean 3.75 Å and 5 Sc at a mean 4.07 Å", "Voronoi_volume_A3": 19.4}, "guest_off_that_site_A": 3.27, "guest_to_neighbours_A": {"Al": [2.32, 2.36, 2.42, 2.43, 2.45, 2.49, 2.55]}, "guest_Voronoi_volume_A3": 13.7, "largest_move_of_the_host_A": 0.64, "guest_Bader_charge_e": -3.65, "segregation_energy_eV": -1.27}}, {"form": "in place of Sc, 3.0 Å from the plane", "such_places_per_nm2": 1.15, "r²SCAN": {"site_without_the_guest": {"neighbours": "11 Al at a mean 2.86 Å", "Voronoi_volume_A3": 17.1}, "guest_off_that_site_A": 0.76, "guest_to_neighbours_A": {"Al": [2.35, 2.36, 2.39, 2.44, 2.5, 2.64, 2.72]}, "guest_Voronoi_volume_A3": 14.0, "largest_move_of_the_host_A": 0.91, "segregation_energy_eV": -0.82}}, {"form": "off its site, 1.2 Å from the plane, with one Sc site (the tightest) left empty 3.3 Å away", "such_places_per_nm2": 1.15, "r²SCAN": {"site_without_the_guest": {"neighbours": "3 O at a mean 2.12 Å", "Voronoi_volume_A3": 17.0}, "guest_off_that_site_A": 3.34, "guest_to_neighbours_A": {"O": [2.11], "Al": [2.28, 2.37, 2.47, 2.56, 2.63], "Sc": [2.84]}, "guest_Voronoi_volume_A3": 13.7, "largest_move_of_the_host_A": 0.96, "segregation_energy_eV": -0.64}}, {"form": "off its site, 1.2 Å from the plane, with one Sc site left empty 1.6 Å away", "such_places_per_nm2": 1.15, "r²SCAN": {"site_without_the_guest": {"neighbours": "2 O at a mean 2.13 Å and 6 Al at a mean 2.97 Å", "Voronoi_volume_A3": 18.4}, "guest_off_that_site_A": 1.6, "guest_to_neighbours_A": {"O": [2.19], "Al": [2.34, 2.35, 2.53, 2.54, 2.55], "Sc": [2.73]}, "guest_Voronoi_volume_A3": 14.3, "largest_move_of_the_host_A": 0.63, "segregation_energy_eV": -0.51}}, {"form": "in place of Sc, 3.1 Å from the plane", "such_places_per_nm2": 1.15, "r²SCAN": {"site_without_the_guest": {"neighbours": "11 Al at a mean 2.86 Å", "Voronoi_volume_A3": 17.3}, "guest_off_that_site_A": 0.57, "guest_to_neighbours_A": {"Al": [2.4, 2.43, 2.59, 2.66, 2.67, 2.72, 2.72, 2.93]}, "guest_Voronoi_volume_A3": 15.3, "largest_move_of_the_host_A": 0.25, "segregation_energy_eV": -0.35}}], "lowest_form": {"segregation_energy_eV": {"r²SCAN": -1.27, "PBEsol": -1.14, "RPBE": -0.91}, "agreement": "The methods agree on the sign. In r²SCAN, PBEsol and RPBE the interface binds the guest. They span 0.36 eV, or 28% of the largest."}, "cohesion": {"method": "The cell is parted between its two materials by 13 Å of vacuum, with a dipole correction, and relaxed. The change in the work of separation is the guest's energy on the faces less that in its lowest form at the interface (Rice and Wang's measure), so a positive one strengthens it and a negative one embrittles it. This is ideal brittle parting, with no plasticity, and it matters only as far as the guest gathers there. r²SCAN relaxed 2 of the potential's forms on the faces. The two materials stay joined at the cell's second interface.", "lab_check": "This sort missed its lab check, of the sign of a guest's effect on adhesion. With the guest in the lowest form that counted on either face, r²SCAN (in some cases r²SCAN+rVV10) had the right sign in 12 of 13 cases where it lowers a measured adhesion, and in 6 of 11 where it raises one (3 of 11 before we found values on oxides' faces unsound, and stopped counting them). With the guest kept on the wire's face those were 9 of 13 and 9 of 11. Most of the measurements are loose, and a bare face can be far more reactive than a real one.", "doubts": ["The bare oxygen-rich face is far more reactive than a real one, and the lowest way of pairing its oxygens wasn't searched for.", "Some of these results are doubtful; see the notes after them."], "with_the_guest_on_the_face_of_the_wire": {"form": "in place of Sc, 0.7 Å beneath the outermost plane of the face of Al3Sc, though open to the vacuum", "r²SCAN": {"site_without_the_guest": {"neighbours": "7 Al at a mean 2.90 Å"}, "guest_off_that_site_A": 0.77, "guest_to_neighbours_A": {"Al": [2.35, 2.35, 2.47, 2.47, 2.53, 2.7, 2.91]}, "largest_move_of_the_host_A": 0.43, "guest_Bader_charge_e": -2.4, "change_in_work_function_eV": 0.25, "segregation_energy_eV": -1.68}, "change_in_work_of_separation_eV_per_guest": {"r²SCAN": -0.41, "PBEsol": -0.5, "RPBE": -0.49}, "at_this_coverage": {"r²SCAN": {"J_m2": -0.08, "percent_of_the_clean_work": -1.3}}, "agreement": "The methods agree on the sign. In r²SCAN, PBEsol and RPBE it lowers the work of this parting, which may not be the easiest. They span 0.09 eV, or 18% of the largest."}, "with_the_guest_on_the_face_of_the_other_material": "No value is given. That parting may be the easier one.", "notes_on_the_results": {"doubts": ["In r²SCAN, PBEsol and RPBE, on the faces, the cell without the guest is magnetic, and the guest can change its moments.", "The clean Al3Sc parts more easily within itself, so this isn't where the joint would break, and its own atoms may also gain by staying on the other face.", "So its faces are metastable, and the value of a guest that disturbs them is unsure by up to about 3.8 eV."]}}, "structure": {"about": "The lowest form at the interface, relaxed in r²SCAN, in Å, from the guest outwards. The interface is normal to z.", "cell": [[8.669, 5.005, 0.0], [-8.669, 5.005, 0.0], [-0.989, 0.614, 26.076]], "atoms": "Ni 0.00 0.00 0.00; Al -0.13 1.52 -1.75; Al 1.26 -0.96 -1.76; Al 0.25 2.23 0.92; Al -0.07 -2.21 1.01; Al -1.69 -1.03 -1.45; Al 2.40 -0.32 0.58; Al -2.11 0.91 1.09; O -1.17 2.29 2.16; O -1.68 -2.34 1.87; O 0.98 -2.37 2.45; O 1.68 2.60 2.04; O 1.31 0.32 3.46; O -2.85 -0.01 2.41; Sc -3.13 1.42 -1.63; Sc -0.26 -3.52 -1.68; Si -2.15 -1.29 3.03; O 3.40 0.68 1.89; Si 2.36 1.42 2.93; Al 1.21 0.64 -4.00; O -1.03 -0.86 4.11; Al 1.16 3.88 -1.62; Al -1.70 0.61 -3.98; Al -0.27 -1.87 -3.98; Al 4.06 -1.02 -1.48; Si 0.31 -0.14 4.65; Si 2.10 -3.34 2.98; Si -1.83 3.60 2.91; Al -4.65 -1.19 -1.34; Al -4.64 2.06 0.53; Sc -0.30 3.13 -4.02; Sc 2.62 -1.93 -3.96; Sc -3.13 -1.87 -3.89; O -3.25 -2.34 3.66; Al 2.62 3.09 -3.85; O -0.04 1.23 5.46; Al 4.02 0.63 -3.85; O 3.04 2.05 4.24; O -3.23 3.12 3.54; Sc 5.43 1.34 1.32; O 3.00 -2.70 4.15; Al 5.44 1.42 -1.54; O 1.01 -1.21 5.64; O -5.59 1.14 1.78; O -0.94 4.31 4.06; Al 1.18 -4.43 -3.97; Al -4.63 0.57 -3.93; Sc -0.30 -0.24 -6.37; Al -6.07 1.34 -1.62; Sc -6.49 -0.59 0.98; O 0.24 -3.79 5.62; O 1.04 3.70 5.60; Al 1.15 2.26 -6.32; Al 2.60 -0.24 -6.30; O 6.61 -0.26 1.76; Si 4.41 -2.23 4.74; Si 0.62 2.37 6.40; Si -4.28 -2.39 4.92; Al -1.74 2.26 -6.35; O 4.12 -0.86 5.55; O -3.67 1.63 5.71; Al 1.14 -2.74 -6.32; Si 0.62 -2.50 6.55; Al 5.49 -1.89 -3.98; Al -3.19 -0.25 -6.31; Al -1.76 -2.73 -6.32; O -4.43 -0.91 5.50; Al 6.91 -1.05 -1.65; O -2.42 -0.21 7.07; O 1.97 1.80 7.07; Si -3.86 0.23 6.51; O -0.66 -2.12 7.45; Al 4.05 2.27 -6.27; O 4.96 1.59 6.03; Al 6.90 0.61 -3.95; Al 4.05 -2.75 -6.31; O -7.19 0.24 3.51; O -0.45 2.77 7.54; Al 8.08 -0.11 0.50; Si 4.80 0.10 6.65; O 1.89 -2.80 7.51; Sc 5.49 -0.23 -6.33; Si -1.70 -1.14 8.19; Sc -6.07 -0.25 -6.31; Al 1.12 -1.08 -8.68; Al -0.32 1.41 -8.71; O 3.84 0.18 7.96; Si 2.69 1.23 8.40; Al -1.77 -1.09 -8.72; Si -1.58 3.73 8.16; Sc 2.57 1.40 -8.65; O -4.94 0.37 7.70; O -0.97 -0.13 9.23; Sc -3.20 1.43 -8.69; O 6.24 -0.52 7.01; Sc -0.31 -3.58 -8.69; O 1.58 0.48 9.31; Si -8.24 -0.11 4.71; O -2.80 -2.04 8.92; Al 1.12 3.91 -8.68; Al 4.03 -1.08 -8.64; Al 2.58 -3.61 -8.64; O -2.55 2.74 8.98; Al -4.63 -1.11 -8.66; O 3.32 2.43 9.24; Si 0.20 0.51 10.12; Al 5.48 1.43 -8.70; Si -5.94 1.30 8.56; Al 8.37 -0.23 -6.34; O -0.07 -2.92 10.39; Si -4.03 -1.99 9.98; Si 0.18 -4.44 10.00; O -0.27 1.87 10.86; O -5.05 2.24 9.56; Si -3.60 2.61 10.18; Al 6.91 -1.08 -8.71; Al 1.17 0.55 -11.14; Al -1.78 0.56 -11.07; Al -0.30 -1.89 -11.08; O -4.32 -0.51 10.49; Sc 2.54 -1.98 -10.92; O 0.39 -0.44 11.48; Sc -0.33 3.01 -11.13; Al 2.56 3.08 -10.92; O -6.99 0.38 9.39; Al 4.04 0.54 -10.99; Sc -3.22 -1.88 -11.18; O 7.76 -0.11 9.02; Al 1.11 -4.46 -10.99; O -3.09 1.55 11.40; Al -4.68 0.59 -10.95; Al 0.05 -2.22 12.06; O 5.15 -1.07 11.12; O 0.04 4.69 11.43; O 5.04 2.04 11.23; Al 5.41 -1.91 -11.09; Al 0.14 2.93 12.28; Sc -1.40 0.43 12.60; Al -4.31 0.17 12.14; Al 1.66 0.21 12.81; Al 6.87 0.59 -11.06; Al -2.62 -2.20 12.64; Sc 4.45 0.39 12.51; Al 2.85 -2.27 12.84; Al -2.90 2.95 12.72; Al 2.69 2.74 12.85; Sc -7.07 0.30 12.87; Al 7.45 0.43 12.86"}, "run_times": ["relaxations with the learned potential PET-MAD, which propose the guest's sites, 3 runs (108 to 148 atoms): 83 to 457 s each on 16 vCPUs (AMD EPYC).", "r²SCAN relaxation, 13 runs (108 to 148 atoms): 58 to 2,757 s each on 8 vCPUs (AMD EPYC, Intel Xeon, Intel Xeon 6975P-C).", "r²SCAN single point, with a search for lower electronic states, in the DFT code (108 atoms): 312 s on 8 vCPUs (AMD EPYC).", "r²SCAN single point, with a search for lower electronic states, in the DFT code (108 atoms): 149 s on 16 vCPUs (Intel Xeon).", "PBEsol stresses of the perfect crystal, for its lattice, in the DFT code (4 atoms): 5 s on 16 vCPUs (AMD EPYC).", "PBEsol single point, with a search for lower electronic states, in the DFT code, 2 runs (108 atoms): 131 to 146 s each on 8 vCPUs (AMD EPYC).", "RPBE stresses of the perfect crystal, for its lattice, in the DFT code (4 atoms): 5 s on 16 vCPUs (AMD EPYC).", "RPBE single point, with a search for lower electronic states, in the DFT code, 2 runs (108 atoms): 126 to 171 s each on 8 vCPUs (AMD EPYC).", "r²SCAN single point, with a search for lower electronic states, in the DFT code, 2 runs (148 atoms): 32 to 56 s each on one H200.", "r²SCAN relaxation, in which at least one calculation stopped for want of memory: 1,589 s on 8 vCPUs (Intel Xeon).", "r²SCAN relaxation (148 atoms): 637 s on 16 vCPUs (Intel Xeon).", "r²SCAN single point, with a search for lower electronic states, in the DFT code, 7 runs (148 atoms): 25 to 78 s each on one H100.", "PBEsol single point, with a search for lower electronic states, in the DFT code, 3 runs (148 atoms): 21 to 46 s each on one H100.", "PBEsol single point, with a search for lower electronic states, in the DFT code, 2 runs (148 atoms): 16 to 32 s each on one H200.", "RPBE single point, with a search for lower electronic states, in the DFT code, 3 runs (148 atoms): 28 to 44 s each on one H100.", "RPBE single point, with a search for lower electronic states, in the DFT code, 2 runs (148 atoms): 18 to 41 s each on one H200.", "r²SCAN relaxation (148 atoms): 34 s on one H200.", "r²SCAN relaxation, 4 runs (148 atoms): 25 to 29 s each on one H100."]}